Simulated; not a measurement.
{"formula": "DyNbO4", "space_group": "I4_1/a", "property": "lattice thermal conductivity", "of": {"temperature_K": 600}, "method": {"name": "the phonons' Boltzmann equation by relaxation times, with three-phonon and isotope scattering, and wave-like tunnelling between branches, on forces from r²SCAN", "program": "Our DFT code and phono3py 4.13, with our own scripts for the force constants", "known_error": "In our tests near 300 K, some in PBEsol, crystals that were too anharmonic for this method or had imaginary modes came out at 0.3 to 4 times the measured value."}, "notes": ["The crystal is taken as perfectly ordered, and any mixing of its elements on one kind of site, as in a solid solution, would usually lower the conductivity, and greatly if their masses differ widely.", "The 4f levels that are held in the core, which scatter phonons in a real crystal, are left out.", "Wavevectors q are in the reciprocal axes of the conventional cell.", "Our tests of these vibrations against measurement had no crystal with a partly filled 4f shell in the core.", "The remaining notes are on the crystal's structure and ground state.", "Dy is calculated as trivalent, with its 4f electrons held in the core, so their moment and levels are left out. Its PAW file is pslibrary's, regenerated with an added f projector that was set by agreement with VASP.", "The gap in r²SCAN is usually too narrow, but the 4f levels that are left out, above all Pr's and Tb's, can really lie inside a wide gap, and make the real one narrower still."], "caution": "Some of these results are doubtful; see the notes after them.", "values": {"conductivity_W_per_m_K": null}, "structure": {"origin_choice": 2, "cell": {"a": 5.191, "c": 10.965}, "sites": [["Dy", "4a", 0, 0.25, 0.125], ["Nb", "4b", 0, 0.25, 0.625], ["O", "16f", 0.1778, 0.0003, 0.2852]], "relaxed_in": "r²SCAN", "starting_structure": "a calculated one from the Materials Project"}, "ground_state": {"method": "r²SCAN", "program": "our DFT code", "energy_above_hull_meV_per_atom": 0, "magnetic_order_without_4f_moments": "none"}, "notes_on_the_results": {"notes": ["The conductivity isn't settled, since the fitted force constants give imaginary phonons, among them one of 20i cm⁻¹ at q = (1/4, 1/12, 0) (in the Brillouin zone of I4_1/a), moving the atoms mostly perpendicular to c, with 40% of its kinetic energy on Dy, 32% on Nb and 27% on O, so the crystal may be unstable at 0 K in this method, though the error from the fit or the k-points can be as large in a soft mode.", "With the imaginary modes simply left out, phono3py gives 3.3 W/(m K) at 600 K, as a mean over directions, with principal values from 2.4 to 3.7. That is by relaxation times and tunnelling, and without four-phonon scattering. It may be far off, and counts as no value. In our test in DFT, five real crystals with modes of up to 110i cm⁻¹ came out at 0.3 to 1.9 times their measured conductivities.", "Its harmonic spectrum, by frozen waves, leaves it unsettled whether any mode is imaginary. The lowest came out at 4i cm⁻¹ at q = (3/8, 1/8, 0)."]}, "run_times": {"this_property": ["Drawing of randomly displaced supercells: 2 s on 4 vCPUs (AMD EPYC).", "Our DFT code, r²SCAN single point, 42 runs (60 atoms): from 5 s (6 k-points) to 15 s (12 k-points) on 16 vCPUs (AMD EPYC), summing to 6.9 min.", "Our DFT code, r²SCAN single point, 80 runs: from 9 s (36 atoms, 2×2×2 k-mesh) to 24 s (48 atoms, 2×2×2 k-mesh) on 4 vCPUs (AMD EPYC), summing to 21 min.", "Our DFT code, r²SCAN DFPT permittivity and Born charges with their ground state (12 atoms, 75 k-points): 2.4 min on 4 vCPUs (Intel Xeon Platinum 8259CL).", "phono3py, harmonic phonons, after a fit of force constants to given forces (12 atoms, 810 q-points): 49 s on 16 vCPUs (AMD EPYC).", "phono3py, phonon Boltzmann transport by relaxation times with three-phonon scattering, after a fit of force constants to given forces (12 atoms, 810 q-points): 4.2 min on 16 vCPUs (AMD EPYC).", "Together these used 4.8 vCPU-hours."]}}